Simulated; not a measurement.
{"material": "amorphous Sb₁₉Te₆₅S₁₆", "family": "selector and phase-change alloys", "design": {"base": "Te", "second": "S", "second_percent": 16, "third": "Sb", "third_percent": 19, "fourth": null, "fourth_percent": 0}, "nominal_atomic_percent": {"S": 16.0, "Sb": 19.0, "Te": 65.0}, "method": "One cell of this glass, which learned potentials quenched from the melt and DFT then relaxed. One cell's values scatter about the glass's. The melts were cooled under a load, which was chosen to bring six trial glasses near their measured densities. So fast a quench leaves more disorder than a real glass has, and the composition may really crystallise or unmix. VASP then calculated the cells in r²SCAN+rVV10 at one k-point, without spin. A cell counts as relaxed if no force is over 0.15 eV/Å. A learned potential proposes how the ions follow a strain or a field, and directions in which it slides are pinned. That can leave one cell's modulus a fifth too high. The moduli are Voigt's averages, an upper bound. Neighbours are counted within 0.4 Å of the sum of their covalent radii but not across four-membered rings, and their means are over the atoms. The mean bond length averages each kind of bond's median. The formation energy is from the elements' crystals and molecules, whose runs had their own cutoff and k-meshes, with no correction. The electrons' responses are plain r²SCAN's. The spectrum is of independent electrons on a finer mesh, with the empty bands raised by HSE06's shift. Tauc's line is fitted where α is 100,000 to 400,000 per cm. The index is at 1550 nm, from that spectrum alone. The index leaves out the defects' absorption, below the Tauc gap or under 0.25 eV in r²SCAN. A nearly gapless cell's index can be a fifth from the others'.", "check_against_measurements": {"summary": "Against measurements on chalcogenide films and glasses, this method's mean error, and its root-mean-square error in a change, were: density 3% low and 4% (32 cases, and 1 with no value); Young's modulus 14% low and 20% (32 cases); index 7% high and 11% (18 cases); dielectric constant κ 4% high and 24% (8 cases, and 2 with no value); Tauc gap 22% low and 29% (27 cases). Over amorphous materials of all sorts, they were 1% high and 2% for 50 bond lengths, and 1% high and 13% for 53 coordination numbers. Between like materials the Tauc gap did no better than predicting no change. There were too few cases to judge dielectric constant κ. No formation energy or thermal conductivity was compared.", "properties": {"density": {"bar": "met", "least_change_taken_as_resolved": "10%"}, "Young's modulus": {"bar": "missed, with an error in a change of 20%, against a bar of 13% and 44% for predicting no change", "least_change_taken_as_resolved": "22%"}, "refractive index": {"bar": "missed, with an error in a change of 11%, against a bar of 3.5% and 22% for predicting no change", "least_change_taken_as_resolved": "13%"}, "mean bond length": {"bar": "missed, with an error in a change of 2.7% among films, against a bar of 2% and 22% for predicting no change", "least_change_taken_as_resolved": "4%"}, "mean coordination number": {"bar": "missed, with an error in a change of 13% (15% among films), against a bar of 10% and 69% for predicting no change", "least_change_taken_as_resolved": "17%"}}, "failed": {"Tauc gap, between like materials": "an error in a change of 29%, against a bar of 9% and 24% for predicting no change"}}, "atoms_in_the_cell": {"S": 16, "Sb": 20, "Te": 67}, "density_g_per_cm3": 5.468, "youngs_modulus_gpa": 20.675, "mean_coordination": 2.311, "mean_bond_length_angstrom": 2.758, "formation_energy_ev_per_atom": 0.013, "bulk_modulus_gpa": 17.182, "shear_modulus_gpa": 7.955, "failures": [], "structure_from_the_learned_potential": {"cubic_cell_side_angstrom": 14.946, "positions_angstrom": {"S": [[0.085, 10.934, 13.063], [2.393, 10.885, 3.658], [12.988, 7.918, 13.662], [7.616, 5.71, 12.127], [5.76, 11.774, 4.089], [0.57, 5.616, 11.97], [13.264, 2.247, 1.774], [4.28, 5.6, 10.439], [14.405, 8.807, 10.22], [8.728, 5.418, 1.255], [8.928, 2.782, 13.81], [7.478, 9.233, 5.489], [5.574, 2.787, 12.408], [2.637, 2.32, 14.682], [11.991, 5.015, 14.648], [11.631, 5.226, 3.193]], "Sb": [[2.151, 12.411, 5.693], [6.847, 4.142, 10.339], [4.221, 11.556, 2.154], [0.5, 8.21, 12.453], [13.738, 3.925, 3.622], [3.374, 4.107, 12.248], [5.039, 9.397, 5.208], [12.99, 10.397, 14.38], [5.479, 7.284, 11.789], [7.922, 10.602, 3.334], [8.586, 6.822, 3.267], [4.557, 0.754, 14.69], [10.512, 3.669, 1.517], [13.975, 3.502, 14.669], [3.388, 3.935, 1.511], [14.197, 11.269, 10.635], [13.648, 14.152, 6.93], [6.968, 4.097, 14.21], [12.982, 7.093, 1.116], [13.963, 5.603, 10.084]], "Te": [[11.403, 10.617, 11.752], [6.331, 8.207, 2.106], [0.48, 5.473, 1.313], [7.544, 10.352, 11.272], [6.973, 14.434, 11.058], [0.703, 0.607, 12.014], [8.648, 6.139, 8.776], [1.943, 12.002, 9.816], [0.032, 14.237, 3.763], [9.955, 9.621, 8.064], [0.237, 10.415, 6.316], [2.582, 2.429, 9.881], [8.298, 1.479, 7.599], [1.334, 7.611, 4.412], [11.026, 4.556, 8.837], [5.868, 2.499, 1.73], [11.1, 13.867, 4.521], [14.289, 6.497, 6.068], [10.492, 12.969, 9.542], [9.303, 12.082, 5.56], [6.671, 5.121, 4.748], [14.883, 2.488, 7.05], [2.387, 13.751, 13.208], [12.392, 2.401, 5.692], [4.222, 6.076, 14.477], [8.938, 3.991, 5.878], [7.857, 13.46, 8.543], [13.147, 14.291, 12.426], [6.376, 8.505, 9.313], [3.599, 10.169, 14.056], [7.007, 8.965, 14.332], [9.278, 14.683, 13.45], [10.633, 9.06, 2.044], [5.012, 2.094, 8.604], [4.75, 6.89, 6.996], [9.444, 2.041, 3.968], [11.881, 0.311, 8.871], [1.202, 14.237, 8.295], [9.419, 11.862, 13.615], [4.885, 14.846, 5.343], [9.685, 8.382, 14.164], [12.966, 11.481, 7.58], [13.065, 12.191, 3.337], [10.146, 14.686, 1.201], [12.048, 2.324, 12.266], [3.124, 9.294, 11.427], [13.854, 2.697, 9.834], [1.255, 5.433, 7.849], [2.478, 8.058, 8.093], [10.627, 7.553, 6.296], [12.212, 8.942, 4.54], [8.907, 2.046, 10.28], [14.739, 9.632, 1.652], [3.304, 5.788, 4.534], [5.407, 12.119, 11.539], [4.794, 14.21, 8.07], [3.555, 2.369, 5.489], [4.176, 10.982, 7.427], [1.738, 2.092, 3.429], [7.076, 12.074, 0.58], [1.011, 13.852, 0.975], [7.536, 14.377, 2.117], [10.153, 8.265, 10.516], [11.38, 5.015, 11.595], [2.102, 8.165, 0.463], [3.689, 14.374, 2.182], [13.095, 13.549, 0.209]]}}, "structure_relaxed_by_dft": {"cubic_cell_side_angstrom": 15.171, "positions_angstrom": {"S": [[0.164, 11.09, 13.278], [2.454, 11.392, 3.793], [13.214, 8.079, 13.84], [7.588, 5.721, 12.053], [5.879, 12.079, 4.036], [0.43, 5.758, 12.154], [13.328, 2.26, 1.985], [4.135, 5.683, 10.578], [14.688, 8.987, 10.419], [8.765, 5.326, 1.422], [8.703, 2.558, 13.511], [7.509, 9.507, 5.408], [5.343, 2.798, 12.612], [2.695, 2.416, 15.094], [12.316, 4.986, 14.783], [11.769, 5.298, 3.201]], "Sb": [[2.109, 12.833, 5.838], [7.162, 4.273, 10.104], [4.201, 12.066, 2.188], [0.482, 8.274, 12.641], [13.842, 3.954, 3.771], [3.231, 4.206, 12.367], [5.048, 9.822, 5.126], [13.315, 10.545, 14.625], [5.403, 7.425, 11.755], [8.076, 10.789, 3.272], [8.661, 6.807, 3.374], [4.702, 0.967, 14.833], [10.611, 3.663, 1.739], [14.184, 3.355, 15.035], [3.647, 4.16, 1.407], [14.542, 11.444, 10.868], [13.787, 14.322, 7.254], [6.915, 4.172, 14.031], [13.176, 6.955, 0.968], [14.001, 5.707, 10.284]], "Te": [[11.617, 10.685, 11.88], [6.485, 8.275, 2.123], [0.435, 5.526, 1.296], [7.674, 10.356, 11.179], [6.913, 14.594, 11.367], [0.712, 0.69, 12.512], [9.078, 6.024, 8.764], [2.004, 12.212, 10.046], [0.244, 14.795, 3.999], [9.854, 9.74, 8.015], [15.141, 10.789, 5.996], [2.527, 2.571, 9.916], [8.453, 1.45, 7.811], [1.319, 7.688, 4.467], [11.297, 4.297, 9.013], [6.065, 2.687, 1.62], [11.491, 13.875, 4.396], [14.612, 6.612, 6.259], [10.521, 13.101, 9.913], [9.495, 12.318, 5.376], [6.671, 5.153, 4.862], [15.005, 2.552, 7.21], [2.453, 14.05, 13.575], [12.495, 2.414, 5.842], [4.302, 6.161, 14.618], [9.014, 4.034, 5.866], [7.979, 14.045, 8.802], [13.398, 14.632, 12.933], [6.505, 8.5, 9.349], [3.753, 10.357, 14.201], [7.235, 8.839, 14.65], [10.106, 14.325, 13.492], [10.614, 9.204, 2.16], [5.021, 2.081, 8.807], [4.725, 7.213, 6.938], [9.603, 2.05, 3.983], [12.209, 0.073, 9.486], [1.131, 14.51, 8.629], [9.568, 11.555, 13.776], [4.611, 14.89, 5.561], [9.834, 8.129, 14.34], [13.194, 11.576, 7.777], [13.53, 12.237, 3.314], [10.454, 14.759, 1.051], [12.335, 2.174, 12.671], [3.14, 9.47, 11.575], [14.158, 2.808, 9.89], [1.336, 5.811, 8.134], [2.499, 8.44, 8.16], [10.863, 7.742, 6.34], [12.295, 9.2, 4.456], [8.798, 2.146, 11.008], [15.106, 9.886, 1.618], [3.347, 5.911, 4.702], [5.51, 12.132, 11.419], [4.78, 14.444, 8.33], [3.401, 2.216, 5.955], [4.174, 11.221, 7.454], [1.63, 2.106, 3.768], [7.155, 12.272, 0.381], [1.17, 14.267, 1.17], [7.747, 14.657, 1.698], [10.482, 8.469, 10.427], [11.557, 4.966, 11.75], [2.195, 8.534, 0.491], [3.95, 14.893, 2.276], [13.594, 13.56, 0.59]]}}, "run_times": ["melt and quench on a learned NEP in LAMMPS, and an anneal on PET-MAD-S 1.6, 6 runs (97 to 103 atoms): 981 to 1,093 s each on 4 vCPUs (AMD EPYC).", "r²SCAN+rVV10 relaxation in VASP, 5 runs (97 to 103 atoms): 1,197 to 2,748 s each on 16 vCPUs (AMD EPYC, Intel Xeon).", "r²SCAN response to a field in VASP, with no result, 2 runs: 119 to 125 s each on 16 vCPUs (AMD EPYC).", "r²SCAN+rVV10 elastic constants in VASP, 5 runs (97 to 103 atoms): 1,461 to 2,342 s each on 16 vCPUs (AMD EPYC).", "HSE06 levels in VASP, 3 runs (97 to 103 atoms): 186 to 255 s each on 16 vCPUs (AMD EPYC).", "r²SCAN optical spectrum in VASP, 3 runs (97 to 103 atoms): 466 to 827 s each on 16 vCPUs (AMD EPYC, Intel Xeon).", "r²SCAN response to a field in VASP (103 atoms): 11,139 s on 16 vCPUs (AMD EPYC)."]}